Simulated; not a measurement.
{"material": "amorphous Sb₅₉Se₄₁", "nominal_atomic_percent": {"Sb": 59.0, "Se": 41.0}, "how_its_cells_were_made": "A learned potential (a NEP) cooled 6 melts of about 100 atoms (starting temperature 1200 K) at 0.7 to 6.3 K/ps, under 0.3 GPa, and another, PET-MAD, annealed them. VASP, in r²SCAN+rVV10 without spin, then relaxed each glass's atoms and volume at 0 K. The melts were cooled under a load, which was chosen to bring six trial glasses near their measured densities. So fast a quench leaves more disorder than a real glass has, and the composition may really crystallise or unmix.", "cell": "Number 5 of 6. One cell's values scatter about the glass's.", "atoms_in_the_cell": {"Sb": 58, "Se": 40}, "structure": {"method": "A learned potential's quench, last relaxed in r²SCAN+rVV10 by our DFT code.", "cubic_cell_side_angstrom": 14.494, "positions_angstrom": {"Sb": [[13.85, 7.4, 4.54], [6.49, 12.64, 3.18], [2.69, 6.3, 4.65], [0.05, 0.82, 6.45], [4.07, 3.33, 1.79], [11.95, 13.69, 1.22], [12.14, 9.79, 3.99], [5.78, 8.22, 3.77], [7.83, 2.89, 13.26], [12.7, 7.99, 7.12], [6.47, 12.03, 10.42], [8.99, 13.03, 8.39], [5.2, 10.45, 8.31], [3.73, 13.57, 5.24], [14.4, 12.69, 9.34], [0.58, 3.33, 5.07], [4.47, 4.39, 5.95], [3.21, 7.46, 8.84], [1.78, 5.7, 13.5], [9.47, 11.81, 12.36], [11.37, 2.79, 10.43], [7.1, 7.09, 11.51], [14.36, 13.29, 4.35], [11.63, 1.3, 5.65], [2.39, 14.12, 9.74], [4.19, 10.31, 2.27], [6.16, 0.34, 0.05], [8.19, 2.53, 8.22], [5.62, 0.31, 10.52], [7.97, 10.23, 3.75], [5.52, 6.99, 13.94], [6.39, 1.85, 4.65], [4.35, 11.17, 12.17], [1.82, 12.64, 0.95], [13.47, 8.06, 10.9], [10.74, 13.02, 5.63], [1.71, 1.67, 13.51], [1.77, 8.74, 1.99], [14.42, 5.43, 1.17], [3.0, 0.92, 7.31], [0.23, 5.42, 11.06], [2.02, 3.97, 7.54], [5.67, 9.85, 14.39], [5.9, 4.65, 10.56], [12.13, 6.64, 14.33], [10.89, 9.06, 9.74], [11.11, 5.59, 7.32], [13.52, 9.12, 13.52], [9.85, 2.21, 2.27], [1.85, 8.54, 13.62], [1.0, 2.04, 10.73], [14.46, 13.84, 13.58], [13.74, 2.78, 0.15], [10.02, 6.18, 3.21], [12.62, 4.31, 12.55], [1.52, 9.3, 10.39], [7.44, 7.36, 6.35], [8.41, 9.55, 0.95]], "Se": [[10.25, 4.57, 1.12], [1.86, 11.81, 5.1], [7.5, 12.73, 0.75], [6.45, 3.73, 2.77], [10.5, 8.73, 5.76], [13.16, 0.86, 10.82], [0.12, 10.86, 1.86], [1.16, 0.19, 2.39], [8.31, 3.31, 5.74], [8.84, 4.64, 11.74], [3.66, 6.17, 2.2], [12.25, 1.63, 3.09], [5.07, 8.73, 10.79], [8.0, 0.78, 11.59], [6.64, 0.5, 7.88], [2.97, 2.64, 4.16], [8.18, 0.02, 4.03], [5.32, 3.49, 12.94], [9.8, 9.2, 12.12], [11.04, 8.26, 1.95], [3.71, 8.57, 5.45], [12.83, 11.63, 6.33], [12.8, 3.99, 8.59], [3.36, 5.33, 10.38], [10.24, 0.85, 0.08], [10.48, 12.37, 3.06], [5.62, 12.08, 6.17], [11.41, 11.66, 14.1], [1.09, 6.48, 7.51], [5.77, 6.08, 7.76], [4.29, 13.84, 13.03], [0.63, 11.98, 11.81], [1.19, 10.65, 8.21], [9.87, 6.69, 9.38], [7.46, 7.07, 1.24], [10.28, 0.81, 8.28], [12.31, 5.34, 4.15], [7.59, 9.53, 7.8], [4.61, 0.53, 2.06], [10.85, 12.39, 10.23]]}}, "density": {"method": "The volume that VASP's r²SCAN+rVV10 gave after the learned potential's quench.", "known_error": "It was about 4% under the measured density in 32 chalcogenide glasses and films.", "g_per_cm3": 5.57}, "thermal_conductivity": {"method": "Calculated by the harmonic theory of Allen and Feldman, in r²SCAN+rVV10 without spin, by our plane-wave PAW DFT code. That relaxed the cell's atoms again at its volume, to 0.003 eV/Å, and found its force constants by perturbation theory, at 300 eV and Γ. They were interpolated to 4×4×4 wavevectors. The long-ranged forces of the Born charges are left out in this cell, where the filled and empty levels at that k-point, which may be a defect's, lie within 0.5 eV, and the levels there are smeared by 0.05 eV. A mode's diffusivity sums its couplings to the others by the heat flux, and we gave that sum's delta function a Gaussian's standard deviation of 0.31 meV, which is four spacings of the lower half of the modes. The modes have Bose–Einstein statistics, and the structure is frozen at every temperature. Anharmonicity, the long free paths of sound waves, any electrons' heat and a film's interfaces are left out.", "known_error": "It usually reads low, and it failed its check on changes. For about 35 chalcogenide glasses and films at room temperature, it gave a median of about 0.75 of the measured value, and 0.6 to 1.15 for eight in ten. Most bulk selenides read about 0.7, as did Ge₂Sb₂Te₅, the best-measured film, while one laboratory's films and two Te-rich glasses mostly read high. It followed the changes among bulk Ge–Ga–Se glasses, but among like tellurides it did worse than assuming none. Other temperatures are unchecked, and many such glasses soften or crystallise below 600 K.", "cautions": ["Some of these results are doubtful; see the notes after them."], "at_300_k_w_per_m_k": 0.171, "along_x_y_and_z_at_300_k_w_per_m_k": [0.136, 0.204, 0.174], "by_temperature_w_per_m_k": {"100 K": 0.158, "150 K": 0.166, "200 K": 0.169, "250 K": 0.171, "300 K": 0.171, "400 K": 0.172, "500 K": 0.173, "600 K": 0.173}, "notes_on_the_results": {"cautions": ["In this cell, some interpolated modes away from Γ are imaginary, and are left out."]}}, "notes_on_the_results": {"remarks": ["4 of the 6 melts showed Bragg peaks at first, and ended amorphous only when cooled again, faster."]}, "run_times": ["r²SCAN+rVV10 relaxation, perturbation theory and Allen–Feldman sums in our DFT code (98 atoms): 1,458 s on 16 vCPUs (AMD EPYC)."]}